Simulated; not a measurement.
{"formula": "Pb3Bi2Po2S4", "space_group": "R-3m", "property": "electric field gradients and quadrupole couplings", "method": {"name": "r²SCAN+rVV10", "program": "dft", "known_error": "In our tests on 74 crystals, 83 quadrupole couplings of various elements lay typically 10% from the measured ones, and within 25% four times in five, though small ones can be far off."}, "notes": ["The gradients are for atoms at rest. Vzz is the tensor's principal value of largest size. A coupling is the size of eQVzz/h, for the isotope's tabulated quadrupole moment Q (Stone, IAEA, INDC(NDS)-0833, 2021, and for Bi arXiv:2503.19488). A site's number counts its element's sites in the structure's order. The gradients are calculated with harder PAW data than usual, which can change the gradients at elements other than Bi by about a tenth.", "Spin–orbit coupling is left out, which can move the gradients at and beside Pb, Bi and Po. In our tests it moved some heavy elements' by next to nothing, and Bi's in Bi₂Se₃ by over half.", "The remaining notes are on the crystal's structure and ground state.", "Nearly all the compounds of Po from which the hull is built are copies of like elements' compounds, so a missing competing phase is likelier than usual.", "Without spin–orbit coupling, the gap in r²SCAN+rVV10 of a compound of Pb, Bi or Po can be far wider than the real one, as it is in PbTe and Bi₂Te₃.", "With spin–orbit coupling a gap in r²SCAN+rVV10 is usually too narrow, so it needn't be nearer the real one than the gap without."], "values": {"sites": {"Pb1": {"Vzz_1e21_V_per_m2": 0.67, "asymmetry": 0.0}, "Pb2": {"Vzz_1e21_V_per_m2": 0.91, "asymmetry": 0.0}, "Bi": {"Vzz_1e21_V_per_m2": 0.31, "asymmetry": 0.0, "Vzz_axis": "along c", "isotope": "209Bi", "quadrupole_coupling_size_MHz": 3.17, "highest_NQR_line_MHz": 0.529}, "Po": {"Vzz_1e21_V_per_m2": 14.0, "asymmetry": 0.0}, "S1": {"Vzz_1e21_V_per_m2": -0.24, "asymmetry": 0.0, "isotope": "33S", "quadrupole_coupling_size_MHz": 0.408, "highest_NQR_line_MHz": 0.204}, "S2": {"Vzz_1e21_V_per_m2": -0.61, "asymmetry": 0.0, "isotope": "33S", "quadrupole_coupling_size_MHz": 1.03, "highest_NQR_line_MHz": 0.514}}}, "structure": {"cell": {"a": 4.261, "c": 61.396}, "sites": [["Pb", "3a", 0, 0, 0], ["Pb", "6c", 0, 0, 0.2783], ["Bi", "6c", 0, 0, 0.4438], ["Po", "6c", 0, 0, 0.1922], ["S", "6c", 0, 0, 0.0823], ["S", "6c", 0, 0, 0.3608]], "relaxed_in": "r²SCAN+rVV10", "starting_structure": "a calculated one, made by putting other elements into a structure from the Materials Project or the Crystallography Open Database, with its cell estimated from like compounds, by learned potentials and a fit to DFT's volumes"}, "ground_state": {"method": "r²SCAN+rVV10", "program": "dft", "energy_above_hull_meV_per_atom": 2, "magnetic_order": "none"}, "notes_on_the_results": {"notes": ["By Löwdin's projections, Bi's p orbital along the axis of Vzz holds 0.84 electrons, and the two across it 0.85 each on average. These counts move charge from anions to cations, so they compare only between sites with like neighbours, and to about 0.03 electron. In our tests an imbalance of under 0.2 electron followed the gradient poorly."]}, "run_times": {"this_property": ["r²SCAN+rVV10 single point with electric field gradients (11 atoms, 169 k-points, 800 eV cutoff): 52 s on 4 vCPUs (AMD EPYC).", "r²SCAN+rVV10 single point (11 atoms, 169 k-points): 32 s on 4 vCPUs (AMD EPYC).", "Together these used 5.6 vCPU-minutes."]}}